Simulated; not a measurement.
{"formula": "Zn2SnGeAs4", "space_group": "I-4", "property": "Bader charges", "method": {"name": "r²SCAN, with Bader's analysis of the density", "program": "our DFT code", "known_error": "In our tests on over 100 crystals, our DFT code's and VASP's mean charges of an element differed by 0.01 e in the median, and by about 0.3 e at most, in perchlorates, where our DFT code's match a calculation with all the electrons."}, "notes": ["A Bader charge is not an oxidation state: in a salt it's usually smaller, and in an alloy it also counts how the atoms share the space.", "Our own script averages the atoms' charges, and gives any maximum of the density on a bond between two like atoms of a non-metal or metalloid to those atoms.", "The values leave out spin–orbit coupling."], "caution": "The crystal's structure or ground state is in some doubt; see the notes after the results.", "values": {"mean_charges_e": {"Zn": 0.58, "Sn": 0.82, "Ge": 0.53, "As": -0.63}, "mean_basin_volumes_Å3": {"Zn": 16.1, "Sn": 24.5, "Ge": 19.5, "As": 28.7}}, "structure": {"cell": {"a": 5.767, "c": 11.492}, "sites": [["Zn", "2a", 0, 0, 0], ["Zn", "2c", 0, 0.5, 0.25], ["Sn", "2b", 0, 0, 0.5], ["Ge", "2d", 0, 0.5, 0.75], ["As", "8g", 0.236, 0.2392, 0.8698]], "relaxed_in": "r²SCAN", "starting_structure": "a calculated one from the Open Quantum Materials Database"}, "ground_state": {"method": "r²SCAN", "program": "our DFT code", "energy_above_hull_meV_per_atom": 6, "magnetic_order": "none"}, "notes_on_the_results": {"notes": ["The remaining notes are on the crystal's structure and ground state.", "In r²SCAN, a gap as narrow as this crystal's is often half the real one, or less."]}, "run_times": {"this_property": ["Our DFT code, r²SCAN single point with Bader charges (8 atoms, 200 k-points): 12 s on 4 vCPUs (AMD EPYC)."]}}